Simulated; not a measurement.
{"formula": "LiLaGeO4", "space_group": "Pbcn", "property": "spin–orbit splittings at the band edges", "method": {"name": "r²SCAN with spin–orbit coupling", "program": "dft", "known_error": "In our tests on 11 semiconductors with no atom heavier than tellurium, r²SCAN's split-off energies were typically 5% under the measured ones (in Carrier and Wei, arXiv:cond-mat/0403409), while its gaps are usually too narrow, and its spin splittings have had only one test against measurement (Sakano et al., arXiv:1205.3005)."}, "notes": ["The bands, and so the gap, were made self-consistent with spin–orbit coupling, with no atom moved.", "The crystal has an inversion, which with time reversal keeps every level twofold, so no band's spins are split.", "The remaining notes are on the crystal's structure and ground state.", "The gap in r²SCAN is typically 20 to 30% too narrow, by our tests."], "values": {"r²SCAN_gap_without_the_coupling_eV": 5.12, "r²SCAN_gap_with_the_coupling_eV": 5.13, "valence_top_at": "Γ", "conduction_bottom_at": "Γ", "valence_spin_splitting_meV": 0, "valence_spin_splitting_coefficient_α_eV_Å": 0, "conduction_spin_splitting_meV": 0, "conduction_spin_splitting_coefficient_α_eV_Å": 0}, "structure": {"cell": {"a": 5.139, "b": 12.263, "c": 5.471}, "sites": [["Li", "4c", 0, 0.2342, 0.25], ["La", "4c", 0, 0.8889, 0.25], ["Ge", "4c", 0, 0.6139, 0.25], ["O", "8d", 0.1737, 0.2979, 0.5473], ["O", "8d", 0.2474, 0.4543, 0.9085]], "relaxed_in": "r²SCAN", "starting_structure": "a guess, made by putting other elements into another crystal's structure, and relaxing or resizing it with learned potentials"}, "ground_state": {"method": "r²SCAN", "program": "dft", "energy_above_hull_meV_per_atom": 1, "magnetic_order": "none"}, "notes_on_the_results": {"notes": ["Without the coupling, neither edge is a threefold level that lies clear of the other bands, so no split-off energy is given."]}, "run_times": {"this_property": ["r²SCAN+SOC single point with band energies (28 atoms, 36 k-points, with a search for the band edges over many further k-points): 39 s on 16 vCPUs (Intel Xeon)."]}}